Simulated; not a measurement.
{"formula": "Bi2WO4(TeO3)2", "space_group": "C2/c", "property": "point defect", "of": {"defect": "Te vacancy"}, "method": {"name": "HSE06 supercell at one k-point, with the atoms held where r²SCAN+rVV10 left them after a search in PBEsol, and corrected for its size", "program": "VASP 6.6.1, with our DFT code for the band gap and the permittivities, and pydefect 0.10.1 for the correction"}, "notes": ["Charges from +4 to −4 were calculated, in a supercell of 90 atoms whose images lie 10.4 Å apart. There, at one mean-value k-point, away from Γ, VASP relaxed 62 defect structures with PBEsol, and then, with r²SCAN+rVV10, the best at each charge that the defect held. A relaxation stops, often at its first step in the second functional, once it is predicted to gain under 4 meV more in the first or 8 meV in the second, and that gain is counted. One that runs out of steps may have up to 50 meV left. The size correction (after Kumagai and Oba) uses a static permittivity of 17 to 32 by axis.", "Each charge's spin was chosen at a k-point that splits degenerate levels, and in PBEsol unless another came close there, so a higher one may be the true one. Only the nearest neighbours are listed, so longer bonds may be left out.", "In such a compound of Bi and W, HSE06's gap may be too wide as well as too narrow, and the levels' depths err with it.", "The remaining notes are on the crystal's structure and ground state.", "Without spin–orbit coupling, a wide gap in r²SCAN+rVV10 of an oxide of Bi is typically within about 10% of the measured edge of absorption.", "With spin–orbit coupling a gap in r²SCAN+rVV10 is usually too narrow, so it needn't be nearer the real one than the gap without."], "caution": "Some of these results are doubtful; see the notes after them.", "values": {"host_band_gap_eV": 3.9, "stable_charges": [2, 1, 0, -4], "further_charges_may_be_stable": true, "transition_levels": [{"charges": "+2/+1", "above_valence_band_eV": 0.02, "below_conduction_band_eV": 3.89}, {"charges": "+1/0", "above_valence_band_eV": 1.11, "below_conduction_band_eV": 2.8}, {"charges": "0/-4", "above_valence_band_eV": 1.72, "below_conduction_band_eV": 2.18}]}, "structure": {"cell": {"a": 12.478, "b": 5.584, "c": 12.224, "beta": 91.19}, "sites": [["Bi", "8f", 0.0921, 0.2443, 0.0463], ["W", "4e", 0, 0.8142, 0.25], ["Te", "8f", 0.1928, 0.2682, 0.3581], ["O", "8f", 0.0021, 0.0961, 0.8998], ["O", "8f", 0.0761, 0.3942, 0.4383], ["O", "8f", 0.1101, 0.3849, 0.7409], ["O", "8f", 0.1156, 0.1096, 0.2453], ["O", "8f", 0.2186, -0.0024, 0.4499]], "relaxed_in": "r²SCAN+rVV10", "starting_structure": "a calculated one from the Materials Project"}, "ground_state": {"method": "r²SCAN+rVV10", "program": "our DFT code", "energy_above_hull_meV_per_atom": 0, "magnetic_order": "none"}, "notes_on_the_results": {"notes": ["VASP then ran HSE06 on eight of the defect's structures and on the perfect cell, with the atoms held. Those are the states that were stable in r²SCAN or might become so, and the hybrid hasn't tested any other charge. The valence-band top is the perfect cell's highest level, moved by r²SCAN's step from its k-point to the true top, and the gap of 3.9 eV is HSE06's by our DFT code. These values leave out spin–orbit coupling, which narrows the ground state's gap by 0.27 eV.", "As the Fermi level rises through the gap, the defect's charge goes from +2 to +1, then 0, then −4. (+2/+1) lies 0.02 eV above the valence-band top and 3.89 eV below the conduction-band bottom. (+1/0) lies 1.11 eV above the valence-band top and 2.80 eV below the conduction-band bottom. (0/−4) lies 1.72 eV above the valence-band top and 2.18 eV below the conduction-band bottom. It takes more than one electron at once (negative U), and there the charge −1 lies 0.15 eV higher, −2 lies 0.46 eV higher and −3 lies 0.38 eV higher.", "Counting from the valence-band top, the study from r²SCAN+rVV10's energies, in the same gap, has (+2/+1) at 0.42 eV; (+1/0) at 1.20 eV; (0/−4) at 1.61 eV.", "At a charge of −4, its 3 nearest O (at first 1.90 Å away) move by up to 0.7 Å outwards. At a charge of 0, with two unpaired electrons and 98% of the atoms' spin on two O, one O atom nearby moves 1.6 Å, into the empty site, and then has 1 O at 1.23 Å, while 2 other O atoms move 0.9 to 1.0 Å. At a charge of +1, with one unpaired electron and 92% of the atoms' spin on three O, one O atom nearby moves 2.2 Å, into the empty site, and then has 2 O at 1.38 Å. At a charge of +2, one O atom nearby moves 2.4 Å, into the empty site, and then has 2 O at 1.34 Å.", "At a charge of +2, HSE06 leaves a force of 2.1 eV/Å, net of any in the perfect cell, on an atom, so that state might gain up to some tenths of an eV by relaxing.", "At a charge of −2 or above, the vacancy's holes can bond the anions around it in many ways. So further starting structures brought those anions together, or moved one towards the empty site. The most promising new structures, if any, were also relaxed in r²SCAN+rVV10, and count where it finds them clearly lower. A still lower one isn't ruled out. That near the valence-band top, and at so high a charge, (+2/+1) may not lie in the gap at all, given the error of the correction for the cell's size.", "The study in r²SCAN has these doubts, which the hybrid hasn't tested. With the Fermi level at the conduction-band bottom, Bi on Te's site and a distant vacancy of Bi together cost 0.6 eV less, so there this vacancy may turn into such a pair.", "The remaining notes are on the crystal's structure and ground state.", "The ground state's band edges weren't searched for again with spin–orbit coupling, so its gap with that may be too wide."], "on_the_method": {"known_error": "This sort of defect wasn't checked systematically, but donors' levels deeper than 0.1 eV were 0.3 eV from measured ones on average, and anion vacancies' 0.5 eV."}}, "run_times": {"this_property": ["Our DFT code, r²SCAN single point (30 atoms, 24 k-points): 17 s on 4 vCPUs (AMD EPYC).", "Our DFT code, r²SCAN single point (30 atoms, 108 k-points): 17 s on 16 vCPUs (AMD EPYC).", "Our DFT code, r²SCAN single point with band energies, 2 runs (30 atoms, 24 k-points): 10 s (bands at 44 k-points) and 10 s (bands at 12 k-points) on 16 vCPUs (AMD EPYC).", "Our DFT code, HSE06 single point with band energies (30 atoms, 24 k-points, bands at 1 k-point): 2.9 min on 16 vCPUs (AMD EPYC).", "Our DFT code, r²SCAN single point with band energies (30 atoms, 60 k-points, bands at 4 k-points): 19 s on 16 vCPUs (Intel Xeon).", "Our DFT code, r²SCAN DFPT Γ-point phonons, permittivity and Born charges with their ground state (30 atoms, 24 k-points, further k-points of its own for the field's response): 1.8 min on 16 vCPUs (Intel Xeon).", "pydefect, finite-size charge corrections, 72 runs: 2 to 6 s each on 4 vCPUs, summing to 3.3 min.", "Its runs, timed or not, include those on the perfect crystal, and the semilocal search for the defect's structures."]}}